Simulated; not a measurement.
{"material": "amorphous Si₆₂Ge₂₄B₁₄ oxide", "nominal_atomic_percent": {"B": 4.78, "Ge": 8.19, "O": 65.87, "Si": 21.16}, "how_its_cells_were_made": "The learned potential PET-MAD-S 1.6 cooled 6 melts of about 99 atoms (starting temperature 4400 to 4500 K) at 120 K/ps, with its pressure corrected to DFT's, to 45% of their starting temperature, and then to 300 K in a few ps. VASP, in r²SCAN+rVV10 without spin, then relaxed each glass's atoms and volume at 0 K. Springs kept the hot anions from pairing. So fast a quench leaves more disorder than a real glass has, and the composition may really crystallise or unmix.", "cell": "Number 1 of 6. One cell's values scatter about the glass's.", "atoms_in_the_cell": {"B": 4, "Ge": 8, "O": 64, "Si": 21}, "structure": {"method": "A learned potential's quench, last relaxed in r²SCAN+rVV10 by our DFT code.", "cubic_cell_side_angstrom": 11.337, "positions_angstrom": {"B": [[9.51, 5.33, 7.16], [1.64, 5.08, 5.83], [9.56, 6.87, 1.97], [3.36, 0.86, 3.89]], "Ge": [[9.48, 10.0, 6.49], [6.76, 7.93, 4.91], [5.45, 10.97, 5.3], [9.8, 7.18, 4.92], [5.91, 4.86, 4.84], [8.82, 3.69, 9.15], [10.83, 1.83, 1.59], [3.01, 1.59, 8.41]], "O": [[0.28, 7.72, 8.42], [2.52, 2.82, 9.56], [0.83, 1.03, 0.84], [5.74, 9.25, 5.3], [9.68, 5.7, 5.84], [7.23, 1.78, 7.09], [9.34, 1.34, 0.89], [2.07, 6.19, 2.14], [9.49, 6.2, 8.21], [7.18, 4.31, 9.31], [10.98, 3.55, 1.38], [8.92, 1.89, 4.98], [4.98, 3.18, 10.39], [3.87, 2.34, 7.1], [9.32, 4.0, 7.49], [7.43, 3.23, 0.34], [8.71, 2.03, 9.71], [10.0, 6.71, 3.27], [0.53, 5.64, 0.09], [10.99, 8.32, 5.52], [6.43, 6.35, 5.65], [1.11, 5.69, 6.94], [3.44, 2.09, 4.49], [7.06, 11.14, 9.06], [9.84, 10.72, 4.87], [2.07, 8.1, 6.47], [1.34, 10.41, 5.57], [3.98, 7.07, 3.71], [2.62, 0.7, 2.76], [7.26, 7.4, 11.1], [3.99, 0.5, 9.35], [5.91, 5.28, 0.11], [1.83, 5.77, 4.67], [7.02, 3.57, 5.08], [9.51, 5.75, 1.19], [5.39, 11.24, 7.03], [9.66, 7.95, 10.16], [3.98, 11.08, 4.39], [2.5, 7.33, 11.18], [10.8, 1.3, 3.22], [9.21, 8.67, 7.62], [5.36, 10.14, 10.83], [4.4, 4.37, 5.51], [10.8, 10.73, 7.42], [9.94, 4.33, 10.33], [0.06, 1.34, 5.74], [6.56, 7.7, 3.2], [4.98, 7.24, 1.28], [3.01, 4.75, 0.03], [1.69, 8.27, 3.86], [8.45, 8.3, 5.15], [6.96, 0.78, 0.08], [8.05, 9.82, 11.11], [7.89, 10.69, 6.63], [3.19, 2.25, 0.74], [3.0, 10.99, 0.33], [1.95, 3.75, 5.92], [6.46, 0.94, 4.67], [3.2, 9.31, 9.64], [5.71, 5.23, 3.13], [1.7, 0.68, 7.74], [9.21, 8.08, 1.44], [4.89, 7.29, 10.0], [2.76, 6.87, 8.62]], "Si": [[10.01, 7.69, 8.61], [8.16, 1.84, 11.26], [2.41, 0.91, 1.18], [1.53, 7.1, 7.62], [5.78, 6.85, 11.26], [5.28, 6.78, 2.78], [8.57, 8.3, 11.29], [10.21, 0.97, 4.68], [3.42, 3.27, 10.85], [6.9, 0.24, 7.55], [1.22, 8.83, 5.3], [3.87, 10.59, 10.37], [6.37, 3.97, 10.68], [3.33, 7.71, 9.86], [2.39, 6.82, 3.58], [10.54, 4.78, 0.41], [2.04, 5.95, 0.54], [7.4, 2.05, 5.47], [3.42, 3.1, 5.74], [0.67, 0.14, 6.64], [6.84, 10.75, 10.6]]}}, "density": {"method": "The volume that VASP's r²SCAN+rVV10 gave after the learned potential's quench.", "known_error": "It was 4% from the measured density (root mean square) in 45 oxide glasses and dense films.", "g_per_cm3": 2.55}, "thermal_conductivity": {"method": "Calculated by the harmonic theory of Allen and Feldman, in r²SCAN+rVV10 without spin, by our plane-wave PAW DFT code. That relaxed the cell's atoms again at its volume, to 0.003 eV/Å, and found its force constants by perturbation theory, at 500 eV and Γ. They were interpolated to 4×4×4 wavevectors, with the long-ranged forces of the Born charges. A mode's diffusivity sums its couplings to the others by the heat flux, and we gave that sum's delta function a Gaussian's standard deviation of 1.5 meV, which is four spacings of the lower half of the modes. The modes have Bose–Einstein statistics, and the structure is frozen at every temperature. Anharmonicity, the long free paths of sound waves, any electrons' heat and a film's interfaces are left out.", "known_error": "It usually reads low, and it failed its check on films. For about 55 bulk oxide glasses at room temperature, it gave a median 0.8 of the measured value, and 0.65 to 1.1 for eight in ten. About a quarter of those were measured as diffusivities, which we multiplied by our own heat capacities. For 19 oxide and nitride films the median was 0.8 too, but that range was 0.5 to 1.6, and it predicted the changes between one laboratory's films no better than assuming none. In–Zn and In–Ga–Zn oxides read 0.45 to 0.75, and no oxide of Hf or Zr could be checked. Other temperatures are nearly unchecked, and the cold values can be much lower still, as Si₃N₄'s was at 100 K.", "at_300_k_w_per_m_k": 0.769, "along_x_y_and_z_at_300_k_w_per_m_k": [0.766, 0.818, 0.724], "by_temperature_w_per_m_k": {"100 K": 0.44, "150 K": 0.577, "200 K": 0.664, "250 K": 0.725, "300 K": 0.769, "400 K": 0.83, "500 K": 0.869, "600 K": 0.895}}, "dielectric_response": {"method": "Perturbation theory in r²SCAN+rVV10 by our DFT code, on a shifted 2×2×2 mesh, with the ions' part from the harmonic modes at Γ. One soft mode can dominate that part in a cell.", "known_error": "These weren't themselves checked against measurements. In 356 oxide cells both constants were a median 2% above those of a method in VASP, whose static constant erred by about 25% against measured oxides. That one was 1.6 to 1.8 times too high for five of nine films with much La or Zr, and only 0.4 to 0.6 of the four highest measured constants, those of Nb₂O₅, SrTa₂O₆, LaLuO₃ and a bismuth borate.", "electronic_dielectric_constant": 2.25, "static_dielectric_constant": 4.24, "mean_born_charges_e": {"B": 2.32, "Ge": 3.3, "O": -1.62, "Si": 3.25}}, "run_times": ["r²SCAN+rVV10 relaxation, perturbation theory with a field and Allen–Feldman sums in our DFT code (97 atoms): 543 s on 16 vCPUs (AMD EPYC)."]}